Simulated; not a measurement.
{"material": "amorphous SiO₂/largely crystalline HfO₂ with an oxide layer of 75% La and 25% Ba", "family": "dipole layers between amorphous silica and largely crystalline hafnia", "design": {"dopant": "La", "codopant": "Ba", "share": 25}, "added_cations_1e14_per_cm2": {"Ba": 1.81, "La": 5.44}, "method": "Learned potentials made this structure. NEP89 quenched the two films, and PET-MAD relaxed them, and then, with every mass set to 25 u, melted the middle of the stack at 5000 K, held it at 3200 K for 4.5 ps, cooled it to 1400 K in 9 ps and then to 100 K, and relaxed it. r²SCAN at 500 eV (PAW, Γ point, dipole correction) then relaxed it for up to 12 steps, towards 0.12 eV/Å. Atoms tagged 0 stayed where the potentials put them, and those tagged 2 moved as one body. The undoped stacks' and crystalline oxides' values were calculated beforehand in the DFT code, with the same PAW files. A threshold shift is the vacuum step of a blank, which is the same stack with a layer of HfO₂, less this stack's.", "check_against_measurements": "This method missed its check: for six elements, differences between mean shifts were 0.32 V off, where 0.25 was allowed and predicting no change gives 0.44. That supports a large change's direction, and not its size. The other quantities are unchecked. No measured shift was compared for Ba.", "limits": "There is no silicon channel, gate metal or fixed charge, and the layer was put at the interface by hand. The potentials have no explicit long-range electrostatics. PET-MAD's energies favour large dipoles more than r²SCAN's do, so it probably exaggerates differences between layers. The slab's free faces can set its gap. The melt's height is fixed by an assumed volume for each oxide, which the added thickness mostly repeats.", "note": "This is one small glass. Its step scatters from glass to glass by 0.6 to 1.2 V, depending on the layer, so only the mean of many is a prediction. A state's shares are as the DFT code divides it among the atoms, and another division would give other shares.", "zero_of_the_shifts": "The blank only adds HfO₂ to HfO₂, which should shift nothing, yet its vacuum step lies 0.26 ± 0.05 V from that of the stack with no layer, for an unknown cause. So the zero of these shifts is unsure by about that much, and those from the blank were mostly more negative than the measured ones.", "threshold_shift_of_all_cells_V": {"mean": -0.888, "standard_error": 0.074, "cells": 128, "mean_from_the_stack_with_no_layer": -0.624}, "r2SCAN": {"vacuum_step_hafnia_less_silica_eV": 0.375, "slab_gap_eV": 3.582, "highest_filled_state_shares": {"Si": 0.0, "O": 0.95, "Hf": 0.05, "La": 0.0, "Ba": 0.0}, "lowest_empty_state_shares": {"Si": 0.11, "O": 0.59, "Hf": 0.02, "La": 0.25, "Ba": 0.03}, "threshold_shift_V": -2.397, "largest_force_left_eV_per_angstrom": 0.078, "dopants": {"Ba": {"effective_coordination_number": 4.67, "oxygen_bond_angstrom": 2.698, "share_of_its_oxygens_on_Si": 0.92, "share_of_its_oxygens_on_Hf": 0.0}, "La": {"effective_coordination_number": 4.51, "oxygen_bond_angstrom": 2.368, "share_of_its_oxygens_on_Si": 0.52, "share_of_its_oxygens_on_Hf": 0.48}}, "Si_O_Si_bridges": 42, "oxygens_on_one_Si": 12, "O_O_bonds": 0}, "structure_from_the_learned_potentials": {"cell_angstrom": [10.5, 10.5, 30.0], "elements": "Si O Si O Si O Si Si O O O Si O Si O O O Si O O O O Si O Si O O O O Si O O O O O O Si Si Si Si Si O O O O O Si O O O O O O O O O Si O O O Si Si O O O Si O Si O O Si Si O O Hf Hf O O Hf O Hf O O O O Hf Hf O Hf O Hf O O Hf O O O O O Hf O Hf O O O O Hf O O O O Hf O O Hf O O Hf Hf O O Hf O Hf Hf O Hf O O O Hf O O O Hf O O O O O O Hf Hf O La La O Ba O La O O Ba La O O O O La O La O O", "tags": "0101000011111101111111011001100100101110100001111000001000010100110100101212211221211221122211122111212111112212111122111222121212212212221212221111111111111111111", "positions_angstrom": [[3.743, 9.258, 7.443], [3.262, 1.855, 10.776], [0.996, 9.025, 6.602], [3.069, 4.4, 9.786], [5.669, 6.847, 7.61], [3.729, 0.395, 7.657], [1.188, 6.043, 6.283], [9.689, 3.949, 6.051], [8.348, 9.581, 12.801], [4.201, 10.012, 18.932], [8.959, 3.966, 12.601], [8.662, 1.183, 9.494], [1.449, 9.312, 10.81], [1.889, 5.318, 10.355], [6.398, 7.084, 9.035], [9.983, 6.296, 12.144], [3.357, 6.433, 15.966], [8.568, 5.506, 12.339], [0.45, 4.57, 10.0], [8.927, 10.35, 10.344], [7.678, 6.13, 13.509], [3.005, 9.986, 12.883], [3.985, 4.706, 6.404], [9.524, 1.482, 12.934], [4.885, 6.542, 16.509], [5.349, 4.508, 5.478], [6.988, 3.467, 7.312], [8.704, 2.362, 10.629], [5.953, 6.507, 15.243], [10.188, 5.199, 8.717], [9.614, 4.097, 7.678], [0.417, 9.927, 13.171], [8.946, 6.193, 9.001], [3.477, 3.138, 6.642], [1.991, 5.259, 11.977], [4.702, 2.614, 8.724], [7.533, 5.961, 15.155], [7.819, 9.513, 11.271], [4.091, 3.113, 10.164], [4.295, 1.884, 7.34], [8.395, 2.491, 12.29], [2.595, 9.152, 6.294], [4.532, 5.652, 7.654], [8.241, 4.316, 5.346], [0.747, 9.041, 8.213], [5.107, 3.516, 11.313], [0.93, 6.159, 12.894], [8.082, 8.027, 10.723], [0.863, 5.484, 14.299], [8.18, 1.117, 6.308], [0.695, 7.567, 5.935], [9.844, 1.242, 8.317], [0.072, 10.287, 6.114], [0.232, 5.026, 5.465], [1.649, 7.633, 12.942], [2.716, 5.594, 5.879], [6.854, 4.629, 6.16], [5.634, 1.477, 6.527], [7.288, 1.22, 8.718], [6.993, 2.165, 12.953], [9.772, 1.103, 6.666], [9.434, 10.469, 13.614], [5.046, 8.304, 7.107], [3.22, 8.6, 8.836], [7.574, 5.56, 11.037], [7.71, 6.715, 9.905], [6.85, 6.189, 6.67], [1.73, 8.44, 9.449], [0.929, 5.877, 7.894], [10.278, 2.436, 5.867], [1.698, 9.186, 12.489], [7.044, 1.832, 7.222], [9.402, 10.176, 18.966], [3.107, 3.074, 22.642], [5.517, 1.349, 19.177], [1.858, 6.566, 24.228], [5.962, 4.82, 24.652], [7.015, 4.821, 20.77], [2.881, 10.075, 20.514], [0.712, 4.817, 24.654], [1.859, 3.068, 24.228], [4.267, 1.334, 20.872], [8.357, 3.068, 22.642], [6.993, 1.295, 20.653], [9.57, 3.033, 19.049], [9.77, 8.316, 23.124], [7.109, 3.069, 24.228], [1.51, 6.719, 18.874], [2.872, 3.045, 20.527], [0.714, 8.317, 24.648], [4.521, 8.32, 23.124], [5.636, 10.07, 22.838], [6.703, 3.089, 18.916], [5.556, 4.868, 19.336], [1.621, 2.789, 18.857], [0.714, 1.319, 24.651], [8.356, 6.571, 22.641], [9.5, 1.308, 21.014], [6.757, 6.602, 18.975], [5.506, 8.28, 19.32], [3.155, 4.822, 24.6], [8.166, 6.555, 20.494], [0.384, 6.565, 22.838], [4.352, 3.309, 14.932], [4.268, 8.38, 20.987], [1.756, 8.357, 20.781], [8.076, 10.075, 20.507], [9.517, 8.338, 20.92], [0.387, 3.069, 22.838], [3.105, 10.068, 22.64], [0.013, 8.548, 17.229], [9.771, 4.816, 23.125], [1.733, 4.786, 20.563], [4.254, 4.788, 20.997], [0.309, 1.31, 19.456], [9.529, 6.512, 18.981], [8.406, 1.322, 24.599], [1.858, 10.067, 24.225], [0.316, 8.366, 19.277], [1.716, 1.311, 20.915], [5.36, 0.285, 14.711], [9.772, 1.319, 23.124], [5.963, 1.318, 24.653], [7.107, 6.569, 24.227], [8.121, 3.084, 20.487], [3.156, 8.319, 24.598], [2.814, 6.589, 20.523], [3.155, 1.32, 24.593], [6.992, 8.348, 20.746], [8.403, 4.82, 24.596], [4.521, 4.82, 23.125], [9.511, 4.811, 20.96], [8.406, 8.319, 24.6], [8.355, 10.07, 22.642], [0.271, 4.788, 19.147], [5.635, 3.069, 22.839], [3.106, 6.569, 22.641], [5.964, 8.321, 24.651], [4.233, 6.589, 19.16], [0.382, 10.068, 22.838], [5.044, 1.404, 17.164], [4.523, 1.319, 23.122], [7.109, 10.069, 24.229], [5.635, 6.571, 22.837], [4.15, 10.033, 16.3], [8.393, 9.095, 16.872], [8.581, 6.945, 15.88], [4.641, 5.134, 13.209], [7.545, 4.401, 15.476], [0.811, 6.661, 16.256], [6.746, 10.008, 18.765], [9.051, 10.493, 15.153], [0.936, 1.549, 10.982], [4.963, 0.885, 12.41], [1.467, 10.15, 18.98], [5.139, 5.1, 17.264], [1.724, 6.9, 10.006], [4.186, 3.196, 18.98], [6.395, 2.433, 15.496], [6.348, 10.083, 11.163], [3.131, 3.79, 16.88], [5.226, 8.048, 17.134], [0.93, 4.676, 17.222]]}, "structure_after_r2SCAN": {"cell_angstrom": [10.5, 10.5, 30.0], "elements": "Si O Si O Si O Si Si O O O Si O Si O O O Si O O O O Si O Si O O O O Si O O O O O O Si Si Si Si Si O O O O O Si O O O O O O O O O Si O O O Si Si O O O Si O Si O O Si Si O O Hf Hf O O Hf O Hf O O O O Hf Hf O Hf O Hf O O Hf O O O O O Hf O Hf O O O O Hf O O O O Hf O O Hf O O Hf Hf O O Hf O Hf Hf O Hf O O O Hf O O O Hf O O O O O O Hf Hf O La La O Ba O La O O Ba La O O O O La O La O O", "tags": "0101000011111101111111011001100100101110100001111000001000010100110100101212211221211221122211122111212111112212111122111222121212212212221212221111111111111111111", "positions_angstrom": [[3.743, 9.258, 7.443], [3.356, 1.994, 10.879], [0.996, 9.025, 6.602], [3.048, 4.412, 9.71], [5.669, 6.847, 7.61], [3.729, 0.395, 7.657], [1.188, 6.043, 6.283], [9.689, 3.949, 6.051], [8.634, 9.536, 12.793], [4.835, 10.211, 19.029], [9.16, 4.041, 12.503], [8.671, 1.209, 9.496], [1.446, 9.343, 10.785], [1.91, 5.337, 10.348], [6.398, 7.084, 9.035], [10.144, 6.394, 12.024], [3.794, 6.614, 16.024], [8.758, 5.591, 12.309], [0.465, 4.581, 9.994], [9.021, 10.406, 10.352], [7.984, 6.231, 13.536], [3.201, 9.991, 12.671], [3.985, 4.706, 6.404], [9.599, 1.532, 12.851], [5.325, 6.73, 16.562], [5.349, 4.508, 5.478], [6.988, 3.467, 7.312], [8.731, 2.428, 10.573], [6.36, 6.674, 15.282], [10.188, 5.199, 8.717], [9.614, 4.097, 7.678], [0.654, 10.112, 13.185], [8.946, 6.193, 9.001], [3.477, 3.138, 6.642], [2.086, 5.32, 11.959], [4.702, 2.614, 8.724], [7.924, 6.097, 15.193], [7.966, 9.556, 11.318], [4.15, 3.216, 10.164], [4.295, 1.884, 7.34], [8.508, 2.594, 12.232], [2.595, 9.152, 6.294], [4.532, 5.652, 7.654], [8.241, 4.316, 5.346], [0.747, 9.041, 8.213], [5.208, 3.756, 11.199], [1.045, 6.252, 12.867], [8.109, 8.101, 10.658], [0.908, 5.613, 14.28], [8.18, 1.117, 6.308], [0.695, 7.567, 5.935], [9.844, 1.242, 8.317], [0.072, 10.287, 6.114], [0.232, 5.026, 5.465], [1.763, 7.724, 12.936], [2.716, 5.594, 5.879], [6.854, 4.629, 6.16], [5.634, 1.477, 6.527], [7.288, 1.22, 8.718], [7.107, 2.368, 12.93], [9.772, 1.103, 6.666], [9.621, 10.546, 13.592], [5.046, 8.304, 7.107], [3.22, 8.6, 8.836], [7.64, 5.652, 11.099], [7.729, 6.755, 9.913], [6.85, 6.189, 6.67], [1.726, 8.449, 9.452], [0.929, 5.877, 7.894], [10.278, 2.436, 5.867], [1.832, 9.258, 12.438], [7.044, 1.832, 7.222], [10.039, 10.34, 19.02], [3.724, 3.267, 22.702], [6.137, 1.564, 19.262], [2.475, 6.759, 24.289], [6.579, 5.014, 24.713], [7.634, 5.021, 20.822], [3.49, 10.259, 20.592], [1.329, 5.01, 24.715], [2.476, 3.261, 24.289], [4.883, 1.525, 20.941], [8.974, 3.261, 22.703], [7.612, 1.471, 20.703], [10.208, 3.213, 19.128], [10.387, 8.509, 23.185], [7.726, 3.262, 24.289], [2.104, 6.875, 18.947], [3.492, 3.216, 20.598], [1.331, 8.51, 24.709], [5.138, 8.513, 23.184], [6.253, 10.263, 22.899], [7.329, 3.284, 18.989], [6.163, 5.061, 19.404], [2.284, 2.909, 18.895], [1.331, 1.512, 24.712], [8.973, 6.765, 22.702], [10.111, 1.483, 21.067], [7.365, 6.81, 19.025], [6.115, 8.463, 19.414], [3.772, 5.015, 24.661], [8.773, 6.753, 20.552], [1.001, 6.758, 22.899], [4.79, 3.505, 14.969], [4.874, 8.587, 21.06], [2.36, 8.553, 20.822], [8.707, 10.256, 20.57], [10.14, 8.522, 20.96], [1.004, 3.262, 22.898], [3.722, 10.261, 22.701], [0.602, 8.698, 17.235], [10.388, 5.01, 23.186], [2.349, 4.948, 20.612], [4.866, 4.97, 21.059], [0.935, 1.484, 19.515], [10.12, 6.706, 19.006], [9.023, 1.515, 24.66], [2.474, 10.26, 24.286], [0.94, 8.548, 19.311], [2.316, 1.482, 20.986], [5.448, 0.481, 14.732], [10.388, 1.512, 23.185], [6.58, 1.512, 24.714], [7.724, 6.762, 24.288], [8.744, 3.272, 20.547], [3.773, 8.512, 24.659], [3.412, 6.766, 20.601], [3.772, 1.514, 24.654], [7.602, 8.539, 20.828], [9.02, 5.013, 24.657], [5.138, 5.013, 23.186], [10.126, 5.018, 21.01], [9.023, 8.512, 24.661], [8.972, 10.263, 22.703], [0.864, 5.003, 19.232], [6.252, 3.262, 22.9], [3.723, 6.762, 22.702], [6.581, 8.515, 24.712], [4.842, 6.788, 19.272], [0.999, 10.261, 22.899], [5.615, 1.584, 17.248], [5.14, 1.512, 23.183], [7.726, 10.262, 24.29], [6.252, 6.764, 22.898], [4.526, 10.213, 16.575], [8.92, 9.188, 16.976], [8.987, 7.096, 15.881], [5.046, 5.297, 13.222], [7.947, 4.537, 15.515], [1.262, 6.741, 16.254], [7.376, 10.158, 18.803], [9.242, 10.628, 15.13], [1.024, 1.61, 10.939], [5.055, 0.98, 12.515], [2.118, 10.33, 18.99], [5.623, 5.323, 17.353], [1.732, 6.914, 9.979], [4.825, 3.375, 19.066], [6.806, 2.544, 15.466], [6.524, 10.195, 11.31], [3.676, 3.926, 16.996], [5.69, 8.215, 17.211], [1.48, 4.807, 17.293]]}, "run_times": ["melt and quench of 2 cells with the learned potential PET-MAD, 64 runs (163 atoms): 2,052 to 6,384 s each on 4 vCPUs (AMD EPYC, Intel Xeon).", "r²SCAN relaxation, 128 runs (163 atoms): 150 to 1,364 s each on 16 vCPUs (AMD EPYC, Intel Xeon).", "HSE06 single point, 4 runs (163 atoms): 572 to 714 s each on 16 vCPUs (AMD EPYC)."]}